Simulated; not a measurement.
{"formula": "In3AsSe3", "space_group": "Pmn2_1", "property": "lattice thermal conductivity", "of": {"temperature_K": 300}, "method": {"name": "the phonons' Boltzmann equation with three-phonon, four-phonon and isotope scattering, and wave-like tunnelling between branches, on forces from r²SCAN+rVV10", "program": "The DFT code, phono3py 4.13 and FourPhonon 1.3, with our own scripts for the force constants", "known_error": "In our test of r²SCAN near 300 K on 44 crystals that are bonded in three dimensions, it lay typically 13% above single crystals' measured values and 50% above polycrystals', and one in ten was off by a factor of 2."}, "notes": ["The crystal is taken as perfectly ordered, and any mixing of its elements on one kind of site, as in a solid solution, would usually lower the conductivity, and greatly if their masses differ widely.", "The conductivity is a mean over directions, for the perfect lattice as it is at 0 K, whether or not that survives to this temperature.", "The force constants were fitted to the forces in 100 randomly displaced supercells, with Born charges found by perturbation theory with r²SCAN.", "The strongest bonds set the cubic forces' share, which says little of a loosely held atom.", "The carriers' medians are weighted by the heat that each mode carries, and that of the free path needn't be the product of the other two. These medians follow whichever modes still carry the heat, so more scattering can raise them.", "The carriers' speed along a direction is only its part that way, and the figures that name no direction are of the mean.", "Branches are counted from the lowest at each wavevector.", "The phonons' mesh has 495 wavevectors, and a listed mode's share of the heat is that of all its equivalent wavevectors together. The modes nearest Γ also stand for the longer waves that the mesh misses, so their shares, and those of the lowest frequencies, depend on the mesh. The four-phonon rates are sampled at random, so the lifetime and share of a mode that is scattered mostly that way can be far off.", "Tunnelling between branches is in the conductivity, and is left out of the shares of the heat and of the medians.", "An element's sites are numbered in the order in which the structure lists them.", "Wavevectors q are in the reciprocal axes of the conventional cell."], "caution": "Some of these results are doubtful; see the notes after them.", "structure": {"cell": {"a": 4.159, "b": 16.59, "c": 5.913}, "sites": [["In", "2a", 0, 0.0657, 0], ["In", "2a", 0, 0.3004, 0.0016], ["In", "2a", 0, 0.566, 0.0095], ["As", "2a", 0, 0.433, 0.2455], ["Se", "2a", 0, 0.1826, 0.2727], ["Se", "2a", 0, 0.7041, 0.2231], ["Se", "2a", 0, 0.9282, 0.2207]], "relaxed_in": "r²SCAN+rVV10", "starting_structure": "a calculated one from the Alexandria database"}, "values": {"conductivity_W_per_m_K": 2.4, "conductivity_by_axis_W_per_m_K": {"a": 4.3, "b": 1.2, "c": 1.7}, "isotopically_pure_conductivity_W_per_m_K": 2.4, "conductivity_in_100_nm_grains_W_per_m_K": 1.8, "conductivity_by_axis_within_one_100_nm_grain_W_per_m_K": {"a": 3.3, "b": 0.88, "c": 1.2}, "frequency_below_which_heat_is_carried_in_100_nm_grains_cm-1": {"50%": 43, "90%": 106}, "percent_of_heat_by_the_lowest_three_branches_in_100_nm_grains": 40, "lattice_thermal_diffusivity_mm2_per_s": 1.8, "isochoric_heat_capacity_MJ_per_m3_K": 1.36, "heat_carriers": {"median_free_path_nm": 22, "median_speed_km_per_s": 1.4, "median_lifetime_ps": 17, "percent_of_heat_capacity_that_carries_half_the_heat": 2.9}, "heat_carriers_along_the_best_direction": {"median_speed_km_per_s": 1.2, "median_lifetime_ps": 14, "percent_of_heat_capacity_that_carries_half_the_heat": 2.8}, "heat_carriers_along_the_worst_direction": {"median_speed_km_per_s": 1.1, "median_lifetime_ps": 22, "percent_of_heat_capacity_that_carries_half_the_heat": 0.52}, "frequency_below_which_heat_is_carried_cm-1": {"50%": 37, "90%": 76}, "percent_of_heat_by_frequency_cm-1": {"0 to 20": 23, "20 to 40": 32, "40 to 60": 25, "60 to 80": 12, "80 to 100": 1, "100 to 120": 1, "120 to 140": 2, "over 140": 4}, "percent_of_heat_by_branch": {"1": 21, "2": 17, "3": 13, "4": 7, "5": 4, "6": 2, "7 to 42": 36}, "modes_that_carry_the_most_heat": [{"branch": 3, "at": "q = (1/15, 0, 0)", "equivalent_wavevectors": 2, "frequency_cm-1": 19, "speed_km_per_s": 3.4, "lifetime_ps": 59, "percent_of_heat": 2.1}, {"branch": 1, "at": "q = (1/15, 1/3, 1/11)", "equivalent_wavevectors": 8, "frequency_cm-1": 14, "speed_km_per_s": 1.6, "lifetime_ps": 71, "percent_of_heat": 1.9}, {"branch": 2, "at": "q = (1/15, 1/3, 0)", "equivalent_wavevectors": 4, "frequency_cm-1": 18, "speed_km_per_s": 2.3, "lifetime_ps": 53, "percent_of_heat": 1.8}, {"branch": 2, "at": "q = (1/15, 0, 0)", "equivalent_wavevectors": 2, "frequency_cm-1": 11, "speed_km_per_s": 2.2, "lifetime_ps": 110, "percent_of_heat": 1.6}, {"branch": 2, "at": "q = (1/15, 0, 1/11)", "equivalent_wavevectors": 4, "frequency_cm-1": 12, "speed_km_per_s": 1.6, "lifetime_ps": 96, "percent_of_heat": 1.4}, {"branch": 3, "at": "q = (0, 0, 1/11)", "equivalent_wavevectors": 2, "frequency_cm-1": 14, "speed_km_per_s": 2.7, "lifetime_ps": 66, "percent_of_heat": 1.4}, {"branch": 2, "at": "q = (0, 1/3, 1/11)", "equivalent_wavevectors": 4, "frequency_cm-1": 13, "speed_km_per_s": 1.5, "lifetime_ps": 96, "percent_of_heat": 1.3}, {"branch": 2, "at": "q = (0, 0, 1/11)", "equivalent_wavevectors": 2, "frequency_cm-1": 11, "speed_km_per_s": 2.0, "lifetime_ps": 120, "percent_of_heat": 1.3}], "heat_capacity_weighted_anharmonic_linewidth_percent_of_frequency": 1.7, "cubic_forces_at_classical_thermal_displacements_percent_of_harmonic": 20, "four_phonon_percent_of_heat_carrying_phonons_scattering": 28, "tunnelling_percent_of_conductivity": 4}, "ground_state": {"method": "r²SCAN+rVV10", "program": "dft", "energy_above_hull_meV_per_atom": 18, "magnetic_order": "none"}, "notes_on_the_results": {"notes": ["The conductivity would be 73% higher without four-phonon scattering, and 3% lower in the relaxation-time approximation. The rise without four-phonon scattering is more than those collisions' share suggests, partly since it rests on modes with little other scattering, which are sampled coarsely.", "Our own correction for the longest sound waves, which phono3py's mesh samples poorly, gives 8% of the conductivity.", "The grains' walls are taken to scatter every phonon. The conductivity in grains includes 0.10 W/(m K) of tunnelling, which was calculated again with the walls' scattering added to the modes' widths. The values by axis within one grain include tunnelling.", "Tunnelling isn't calculated again for the mean values without four-phonon scattering and with one isotope of each element, but is held at 0.09 W/(m K).", "By the fitted force constants, the lowest optical mode at Γ is 15 cm⁻¹, moving the atoms mostly along a, with 60% of its kinetic energy on In (37% on In1 and 14% on In3) and 31% on Se (24% on Se3); and the lowest mode of the waves that double the cell, at q = (0, 1/2, 0), is 7 cm⁻¹, moving the atoms mostly along a, with 55% of its kinetic energy on In (29% on In3 and 26% on In2), 27% on Se (18% on Se2) and 19% on As. Under 40 cm⁻¹ the fit can be off by tens of cm⁻¹, and can hide a weak instability. A mode can be low because its atoms are heavy, so these shares needn't show which atom is held most loosely.", "In its harmonic spectrum, by frozen waves, a mode at Γ or on the zone's boundary is too soft, beside the calculation's noise, to be sure of its frequency or that it's real.", "The remaining notes are on the crystal's structure and ground state.", "At its size, the gap in r²SCAN+rVV10 is typically 20 to 40% too narrow, by our tests, and can be under half the real one."]}, "run_times": {"this_property": ["Drawing of randomly displaced supercells: 2 s on 4 vCPUs (AMD EPYC).", "r²SCAN+rVV10 single point, 104 runs: from 7 s (42 atoms, 4 k-points) to 78 s (70 atoms, 16 k-points) on 16 vCPUs, summing to 36 min.", "r²SCAN DFPT permittivity and Born charges with their ground state (14 atoms, 100 k-points, further k-points of its own for the field's response): 3.4 min on 16 vCPUs (AMD EPYC).", "phono3py and FourPhonon, phonon Boltzmann transport with three-phonon scattering and randomly sampled four-phonon processes, after a fit of force constants to given forces (14 atoms, 495 three-phonon q-points): 3.9 min on 16 vCPUs (AMD EPYC).", "Together these used 11 vCPU-hours."]}}